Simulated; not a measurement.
{"film": "amorphous In–Ga–Zn oxide (In:Ga:Zn = 1:1:4)", "defect": "one added H", "method": "Plane-wave PAW DFT in VASP 6.6.1, with the potentials In_d, Ga_d_GW, Zn, O and H, at 450 eV, in a periodic amorphous cell of about 72 metal atoms, made self-consistent at the one k-point (¼, ¼, ¼). Each run begins with a rough one in PBEsol, which in a charged cell gives a BRMIX warning, as it starts from neutral atoms. Every run is a single point at a structure that r²SCAN relaxed in our DFT code, in a cell that a learned potential had quenched. A defect's structure is a minimum from a search about one site. It needn't be the lowest there, nor its charge the stable one. The cell has one defect for about 100 O, and a uniform background cancels any charge. Its O are matched to the perfect film's by the least movement, which also names any vacant site, and a distance from the defect is from the nearest of that site and its H. r²SCAN and LAK are meta-GGAs, and HSE06 is a screened hybrid. A quadrupole coupling, as NMR sees it, is C_Q = eQV_zz/h, where V_zz is the largest principal value in size of the electric field gradient at the nucleus, with the atoms at rest and no spin. η is that tensor's asymmetry, from 0 to 1, and near 1 the sign of C_Q means little. Q is 2.85783 for ²H, −25.58 for ¹⁷O, 772 for ¹¹⁵In, 107 for ⁷¹Ga and 122 for ⁶⁷Zn, in mb (Pyykkö, Mol. Phys. 116, 1328, 2018), the last good to 8%. The cores are frozen, so their polarisation is left out. The atoms described are any H, any hydroxyl's O, the nearest metal to any H on metal and, where electrons are trapped, the nearby metal or pair of metals whose spheres gain most s electrons in r²SCAN. Beside an H, those must also match the metals that hold the electrons in our DFT code. If that leaves no O or no metal, the most changed one is added, which is that within 4 Å whose 1s level the defect moves most, up or down. In, Ga and Zn count as bonded to O within 2.65, 2.35 and 2.5 Å, and to H within 2.45, 2.2 and 2.25, and H to O within 1.3.", "film's_making": "The film is modelled by 6 cubic, periodic and stoichiometric cells of 156 atoms, with no surface and no hydrogen of their own. A learned potential cooled each from a melt, at 10 K/ps from 1,900 to 700 K, at no pressure. 2 more of this film's cells were dropped for beginning to crystallise. r²SCAN relaxed the cells to zero pressure, though a cube keeps a shear stress of about 1 GPa, and aged them: it put a vacancy (neutral, and +2) or a proton at each O, or a hydride beside each metal atom, relaxed, undid that and relaxed again, and kept any form that was over 0.04 eV lower with no O–O or metal–metal bond. A wider search can still find lower ones. A sputtered or ALD film isn't made so, and its structure may differ.", "known_errors": "Against PySCF's r²SCAN with all electrons in 11 small molecules, the gradients at In, Ga and Zn were on average 10 to 12% too small with the usual potentials, and 2 to 4% with semicore ones, which free the next s and p shells. With either they were about 4% too small at O, and 3% too large at H. In four cells of amorphous InGaZnO₄, semicore potentials raised In's by 10%, Ga's by 9% and Zn's by 4%. No value here is corrected for that. In five defects' cells with the usual potentials, a cutoff of 600 eV or four k-points moved an element's in r²SCAN by under 1% on average. No larger cell was tried, and no second code has repeated a film.", "lab_check": "Against seven measured couplings of Zn, Ga and O in crystalline oxides and hydroxides, r²SCAN's median miss was 20%, which misses our bar of 15%, LAK's 20% and HSE06's 18%. r²SCAN's were 20 to 26% too small at three Ga, 43% at the one Zn, and up to 17% too large at three O. With semicore potentials, which we tried afterwards, its median miss was 18%. We found none at In or H, or in a film.", "series": "Quadrupole couplings: added H atoms in amorphous In–Ga–Zn oxide (In:Ga:Zn = 1:1:4)", "cell": {"name": "cell 4, site 125", "atoms_with_no_defect": "In12 Ga12 Zn48 O84", "side_Å": 12.52, "film's_density_g/cm³": 5.7}, "charge": "−1", "hydrogen_is": "a hydroxyl", "atoms_within_4_Å_of_the_defect_or_described_below,_by_their_numbers_in_this_cell,_xyz_in_Å": "H 156: 0.00 0.00 0.00; O 94: 0.75 0.62 0.09; Zn 65: -1.90 -0.19 -1.09; Zn 67: 1.77 -0.05 1.64; Zn 69: 1.56 0.66 -1.73; Ga 12: -0.29 -1.87 -1.72; O 79: -1.20 1.01 2.07; O 125: -1.65 1.76 -0.98; In 5: -0.89 2.58 0.84; O 75: 0.75 -0.69 -2.90; O 153: -3.01 -0.66 0.40; O 74: 1.18 -2.84 -1.20; O 99: 2.52 -1.87 1.16; Ga 14: -2.69 0.02 2.03; O 139: 0.79 -0.44 3.26; O 141: 2.54 2.21 1.12; O 137: 3.38 0.01 -1.14; Zn 54: 2.88 -1.96 -0.76; Zn 63: -0.34 -2.00 3.24; Zn 43: -0.26 1.44 3.66", "about_this_form": ["In r²SCAN this form's highest filled level lies over the conduction edge or within 0.3 eV of it, so in a larger cell the band may take its electrons.", "Its H is bonded as at charge +1, and metals nearby trap the two further electrons. Except in Ga-rich films with no In, such forms nearly always lie over their site's form at +1 in HSE06, even with the Fermi level at the conduction edge."], "nuclei": [{"nucleus": "²H of atom 156", "is": "a hydroxyl's H", "neighbours_(and_how_many_O_each_metal_has)": "nearest O at 0.973 and 2.60 Å; its O has Zn at 1.98 Å (5 O), Zn at 1.99 Å (4 O)", "C_Q_MHz": {"r²SCAN": 0.278, "LAK": 0.276, "HSE06": 0.28}, "η": {"r²SCAN": 0.04, "LAK": 0.04, "HSE06": 0.04}}, {"nucleus": "¹⁷O of atom 94", "is": "a hydroxyl's O", "neighbours_(and_how_many_O_each_metal_has)": "Zn at 1.98 Å (5 O), Zn at 1.99 Å (4 O); H at 0.973 Å", "from_the_defect_Å": 0.97, "in_the_perfect_film": "Ga at 1.90 Å (4 O), Zn at 2.01 Å (4 O), Zn at 2.03 Å (5 O), Zn at 2.08 Å (4 O)", "moved_from_there_Å": 1.29, "in_the_perfect_film_in_r²SCAN": {"C_Q_MHz": -3.62, "η": 0.36}, "C_Q_MHz": {"r²SCAN": -5.63, "LAK": -5.89, "HSE06": -5.67}, "η": {"r²SCAN": 0.75, "LAK": 0.69, "HSE06": 0.75}}, {"nucleus": "⁷¹Ga of atom 12", "is": "a metal with a share of the trapped electrons", "neighbours": "O at 1.84, 1.96 and 2.08 Å; nearest metal Zn at 2.41 Å", "from_the_defect_Å": 2.56, "in_the_perfect_film": "O at 1.79, 1.87, 1.90 and 1.90 Å; nearest metal Zn at 2.80 Å", "moved_from_there_Å": 0.38, "s_electrons_gained_in_r²SCAN": 0.14, "in_the_perfect_film_in_r²SCAN": {"C_Q_MHz": 14.3, "η": 0.99}, "C_Q_MHz": {"r²SCAN": -35.9, "LAK": -37.0, "HSE06": -37.8}, "η": {"r²SCAN": 0.56, "LAK": 0.53, "HSE06": 0.54}}, {"nucleus": "⁶⁷Zn of atom 65", "is": "a metal with a share of the trapped electrons", "neighbours": "O at 1.92, 1.96 and 1.98 Å; nearest metal Ga at 2.41 Å", "from_the_defect_Å": 2.19, "in_the_perfect_film": "O at 1.88, 1.89, 2.02 and 2.08 Å; nearest metal Ga at 2.89 Å", "moved_from_there_Å": 0.4, "s_electrons_gained_in_r²SCAN": 0.07, "in_the_perfect_film_in_r²SCAN": {"C_Q_MHz": 32.8, "η": 0.84}, "C_Q_MHz": {"r²SCAN": 14.0, "LAK": 14.5, "HSE06": 15.1}, "η": {"r²SCAN": 0.52, "LAK": 0.59, "HSE06": 0.66}}], "other_atoms_within_4_Å": {"columns": "the atom (and its neighbours), its distance from the defect in Å, C_Q in MHz in the perfect film in r²SCAN, the same here in r²SCAN, LAK and HSE06, and η here in r²SCAN", "rows": ["Zn 67 (5 O) 2.42 27.9 14.9 15.2 15.2 0.96", "Zn 69 (4 O) 2.42 -19.5 10.0 10.3 10.3 0.46", "O 79 (InGaZn, was InGaZn2) 2.60 -2.15 4.45 4.12 4.65 0.34", "O 125 (InZn3) 2.61 -1.90 -1.60 -1.54 -1.69 0.81", "In 5 (5 O) 2.86 201 320 318 334 0.88", "O 75 (Ga2Zn) 3.07 3.72 4.71 4.42 4.79 0.45", "O 153 (GaZn2) 3.11 4.36 3.97 3.62 4.23 0.12", "O 74 (GaZn2) 3.30 3.78 3.86 3.59 4.03 0.96", "O 99 (Zn4) 3.34 1.64 -1.23 -1.13 -1.30 0.63", "Ga 14 (4 O) 3.37 -11.1 15.2 15.2 16.0 0.24", "O 139 (InZn3) 3.38 -3.26 2.95 2.81 -3.09 0.96", "O 141 (In3Zn) 3.55 1.43 4.18 3.90 4.41 0.29", "O 137 (InZn3) 3.56 -2.14 -2.44 -2.33 -2.57 0.60", "Zn 54 (4 O) 3.57 19.9 17.8 18.1 18.2 0.51", "Zn 63 (4 O) 3.82 -21.4 23.7 24.2 24.2 0.94", "Zn 43 (5 O) 3.94 -18.3 -26.3 -26.7 -27.1 0.68"]}, "run_times": ["r²SCAN ground state, with core levels and field gradients, in VASP, 2 runs (156 to 157 atoms): 340 to 666 s each on 16 vCPUs (AMD EPYC).", "LAK ground state, with core levels and field gradients, in VASP (157 atoms): 654 s on 16 vCPUs (AMD EPYC).", "HSE06 ground state, with core levels and field gradients, in VASP (157 atoms): 2,766 s on 16 vCPUs (Intel Xeon)."]}